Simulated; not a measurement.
{"formula": "Ni5RuPt4", "space_group": "P4/mmm", "property": "relaxed structure and formation energy", "method": {"name": "r²SCAN", "program": "dft", "known_error": "On magnetic metals in our tests, it missed measured formation enthalpies by 0.08 eV per atom and volumes by 2% on average. Its competing phases and elements may have used any of our builds. Put on one zero, their energies agreed within 0.13 meV per atom in nine of ten, but about one magnetic run in fifty ended in another state."}, "notes": ["A learned potential took the relaxation's first steps, and DFT finished it. No distortion of lower symmetry was looked for, except any that an order of spins or orbitals brings, so the crystal may be unstable against one.", "The values with spin–orbit coupling rest on a further run, with no atom moved and the spins started along c. All the others leave it out.", "The hull is built from a list of measured and predicted phases of these elements, in the same method. Most of those were relaxed by a learned potential and then loosely by DFT, which in a few left the potential's cell as it was.", "In our tests the cohesive energies of 22 transition metals missed by 0.4 eV per atom on average, and a compound carries its elements' errors in proportion.", "The states at the Fermi level are averaged over about 0.1 eV.", "A label such as Ni1 counts that element's sites, in the structure's order.", "The formation energy is relative to ferromagnetic fcc Ni, hcp Ru and fcc Pt.", "Our list of phases has no other structure of this formula, so none was compared.", "r²SCAN can give a metal moments that are too large, or that the real one lacks, and can choose the wrong order."], "caution": "Some of these results are doubtful; see the notes after them.", "structure": {"cell": {"a": 2.684, "c": 17.858}, "sites": [["Ni", "1a", 0, 0, 0], ["Ni", "2g", 0, 0, 0.2022], ["Ni", "2g", 0, 0, 0.4055], ["Ru", "1d", 0.5, 0.5, 0.5], ["Pt", "2h", 0.5, 0.5, 0.1014], ["Pt", "2h", 0.5, 0.5, 0.3033]], "relaxed_in": "r²SCAN", "before_relaxation": {"source": "a calculated one from the Alexandria database", "space_group": "P4/mmm", "cell": {"a": 2.694, "c": 18.221}, "sites": [["Ni", "1a", 0, 0, 0], ["Ni", "2g", 0, 0, 0.2019], ["Ni", "2g", 0, 0, 0.4054], ["Ru", "1d", 0.5, 0.5, 0.5], ["Pt", "2h", 0.5, 0.5, 0.1011], ["Pt", "2h", 0.5, 0.5, 0.3032]]}}, "values": {"formation_energy_eV_per_atom": -0.061, "energy_above_hull_meV_per_atom": 50, "cohesive_energy_eV_per_atom": 5.29, "band_gap_eV": 0.0, "states_at_fermi_level_per_eV_per_atom": 0.95, "unenhanced_sommerfeld_coefficient_mJ_per_K2_per_mol_of_atoms": 2.24, "density_g_per_cm3": 15.17, "volume_Å3_per_atom": 12.86, "magnetic_order": "ferromagnetic", "kind_of_order_is_decided_in_this_method": false, "net_moment_μB_per_formula_unit": 3.69, "formation_energy_with_spin_orbit_eV_per_atom": -0.055, "band_gap_with_spin_orbit_eV": 0.0, "states_at_fermi_level_with_spin_orbit_per_eV_per_atom": 0.96, "dimensions_of_bonding": 3, "is_polar": false, "nearest_neighbours_Å": {"Ni–Ru": 2.54, "Ni–Pt": 2.62}, "neighbours": {"Ni1": "8 Pt at 2.62 Å and 4 Ni at 2.68 Å [cuboctahedron]", "Ni2": "8 Pt at 2.62 Å and 4 Ni at 2.68 Å [cuboctahedron]", "Ni3": "4 Ru at 2.54 Å, 4 Pt at 2.63 Å and 4 Ni at 2.68 Å [cuboctahedron]", "Ru": "8 Ni at 2.54 Å and 4 Ru at 2.68 Å [cuboctahedron]", "Pt1": "8 Ni at 2.62 Å and 4 Pt at 2.68 Å [cuboctahedron]", "Pt2": "8 Ni (4 at 2.62 and 4 at 2.63 Å) and 4 Pt at 2.68 Å [cuboctahedron]"}, "shortest_distances_of_other_pairs_Å": {"Ru–Pt": 3.51}, "lowest_mixture_of_other_formulas": [{"formula": "NiPt", "space_group": "P4/mmm", "share_of_atoms": 0.7, "formation_energy_eV_per_atom": -0.132, "structure_is_from": "the Materials Project"}, {"formula": "Ni3Pt", "space_group": "Pm-3m", "share_of_atoms": 0.2, "formation_energy_eV_per_atom": -0.09, "structure_is_from": "the Materials Project"}, {"formula": "Ru", "share_of_atoms": 0.1}], "energy_above_that_mixture_meV_per_atom": 50}, "notes_on_the_results": {"notes": ["The magnetic order is undecided, since the lowest states are too close to rank with confidence."]}, "run_times": {"relaxation_and_ground_state": ["The learned potential PET-OMat, first guess at the structure, which DFT may not use (10 atoms): 10 s on 4 vCPUs (AMD EPYC).", "r²SCAN single point (10 atoms, 72 k-points, spin-polarised): 3.3 min on 4 vCPUs (AMD EPYC).", "r²SCAN relaxation (10 atoms, 288 k-points, spin-polarised, 5 steps): 19 s on 16 vCPUs (AMD EPYC).", "r²SCAN single point, 19 runs: from 12 s (10 atoms, 242 k-points, light settings) to 67 s (20 atoms, 128 k-points, spin-polarised, light settings) on 4 vCPUs (AMD EPYC), summing to 9.9 min.", "r²SCAN single point, 18 runs (spin-polarised): from 16 s (20 atoms, 121 k-points, light settings) to 84 s (20 atoms, 162 k-points, light settings) on 16 vCPUs (AMD EPYC), summing to 9.0 min.", "r²SCAN single point with band energies (10 atoms, 676 k-points, bands at 198 k-points, spin-polarised): 27 s on 16 vCPUs (AMD EPYC).", "r²SCAN single point with density of states (10 atoms, 162 k-points, 1,296-point k-mesh for the density of states, spin-polarised): 18 s on 16 vCPUs (AMD EPYC).", "r²SCAN+SOC single point with density of states (10 atoms, 162 k-points, 1,296-point k-mesh for the density of states): 45 s on 16 vCPUs (AMD EPYC).", "Together these used 3.8 vCPU-hours."]}}